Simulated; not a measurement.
{"formula": "BiGaIr2S6", "space_group": "P2_1/m", "property": "point defect", "of": {"defect": "F on S's site", "site": ["S", "2e", 0.0499, 0.25, 0.7963]}, "method": {"name": "HSE06 supercell at one k-point, with the atoms held where r²SCAN left them after a search in PBEsol, and corrected for its size", "program": "VASP 6.6.1, with our DFT code for the band gap and the permittivities, and pydefect 0.10.1 for the correction"}, "notes": ["Only the nearest neighbours are listed, so longer bonds may be left out."], "caution": "The crystal's structure or ground state is in some doubt; see the notes after the results.", "values": {"host_band_gap_eV": 1.65, "stable_charges": [1, -1], "transition_levels": [{"charges": "+1/-1", "above_valence_band_eV": 0.86, "below_conduction_band_eV": 0.79}]}, "structure": {"cell": {"a": 10.56, "b": 3.683, "c": 11.565, "beta": 116.24}, "sites": [["Bi", "2e", 0.0995, 0.25, 0.372], ["Ga", "2e", 0.6623, 0.25, 0.9211], ["Ir", "2e", 0.2516, 0.25, 0.7526], ["Ir", "2e", 0.4572, 0.25, 0.3532], ["S", "2e", 0.0499, 0.25, 0.7963], ["S", "2e", 0.2537, 0.25, 0.1446], ["S", "2e", 0.4587, 0.25, 0.7228], ["S", "2e", 0.6322, 0.25, 0.5699], ["S", "2e", 0.6399, 0.25, 0.107], ["S", "2e", 0.8554, 0.25, 0.3917]], "relaxed_in": "r²SCAN", "starting_structure": "a calculated one from the Open Quantum Materials Database"}, "ground_state": {"method": "r²SCAN", "program": "our DFT code", "energy_above_hull_meV_per_atom": 28, "magnetic_order": "none"}, "notes_on_the_results": {"notes": ["Charges from +1 to −1 were calculated, in a supercell of 60 atoms whose images lie 10.6 Å apart. There, at one mean-value k-point, away from Γ, VASP relaxed 14 defect structures with PBEsol, and then, with r²SCAN, the best at each charge that the defect held. A relaxation stops, often at its first step in the second functional, once it is predicted to gain under 4 meV more in the first or 8 meV in the second, and that gain is counted. One that runs out of steps may have up to 50 meV left. The size correction (after Kumagai and Oba) uses a static permittivity of 13 to 26 by axis. Of three sites it is on the one that is lowest at a charge of +1, by 1.00 and 1.39 eV in PBEsol. Its other charges were started only there, and on another site its levels may differ. Of the six sites that S has, only three were calculated.", "VASP then ran HSE06 on three of the defect's structures and on the perfect cell, with the atoms held. Those are the states that were stable in r²SCAN or might become so, and the hybrid hasn't tested any other charge. The valence-band top is the perfect cell's highest level, moved by r²SCAN's step from its k-point to the true top, and the gap of 1.6 eV is HSE06's by our DFT code. These values leave out spin–orbit coupling, which narrows the ground state's gap by 0.07 eV.", "As the Fermi level rises through the gap, the defect's charge goes from +1 to −1. (+1/−1) lies 0.86 eV above the valence-band top and 0.79 eV below the conduction-band bottom. It takes more than one electron at once (negative U), and there the charge 0 lies 0.21 eV higher.", "Counting from the valence-band top, the study from r²SCAN's energies, in the same gap, has (+1/−1) at 0.88 eV.", "At a charge of +1, it has 1 Ir at 2.33 Å and 2 Bi at 2.44 Å, where S had 1 Ir at 2.40 Å and 2 Bi at 2.64 Å, and lies 0.6 Å off the site. At a charge of −1, it has 2 Bi at 2.23 to 2.38 Å, where S had 1 Ir at 2.40 Å and 2 Bi at 2.64 Å (of which 1 Ir is now 3.51 Å away), and lies 1.3 Å off the site, and one Bi atom has moved 1.1 Å towards the defect's site.", "The remaining notes are on the crystal's structure and ground state.", "Spin–orbit coupling narrows the gap in r²SCAN little, if at all. In our tests on such compounds of Pb, Bi or Po, that gap was typically 20 to 30% narrower than HSE06's, which may itself be too wide."], "on_the_method": {"known_error": "Twenty donors' levels were 0.13 eV from measured ones on average, but the eight deeper than 0.1 eV were 0.3 off and the worst 1.2."}}, "run_times": {"this_property": ["Our DFT code, r²SCAN single point (20 atoms, 24 k-points): 22 s on 4 vCPUs (AMD EPYC).", "Our DFT code, r²SCAN single point (20 atoms, 100 k-points): 16 s on 16 vCPUs (AMD EPYC).", "Our DFT code, HSE06 single point with band energies (20 atoms, 48 k-points, bands at 4 k-points): 3.1 min on 32 vCPUs (AMD EPYC).", "Our DFT code, r²SCAN single point with band energies (20 atoms, 70 k-points, bands at 4 k-points): 10 s on 16 vCPUs (AMD EPYC).", "Our DFT code, r²SCAN DFPT Γ-point phonons, permittivity and Born charges with their ground state (20 atoms, 70 k-points, further k-points of its own for the field's response): 3.5 min on 16 vCPUs (AMD EPYC).", "pydefect, finite-size charge corrections, 15 runs: 2 to 4 s each on 4 vCPUs (AMD EPYC), summing to 40 s.", "Its runs, timed or not, include those on the perfect crystal, and the semilocal search for the defect's structures."]}}